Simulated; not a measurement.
{"formula": "Hf2Ge", "space_group": "I4/mcm", "property": "surface energy and work function", "of": {"face": "(1 0 1)", "termination": "Hf, with Ge at 0.39 Å beneath it as cut"}, "method": {"name": "r²SCAN on a slab", "program": "dft", "known_error": "In our r²SCAN tests, work functions were 0.2 eV too low on average and up to 0.7 (37 faces of 16 crystals), and five elements' mean surface energies within 21% of measurement; compounds' are untested."}, "notes": ["The surface stress is rough: in our test on one face of a metal, it went from 0.8 to 1.9 N/m with the mesh and the thickness.", "The cut breaks 32.2 Hf–Hf (2.90 to 3.53 Å), 14.3 Hf–Ge (2.83 Å) and 3.6 Ge–Ge (2.64 Å) bonds per nm², for the two new faces together.", "The slab is bare and stoichiometric. A learned potential (PET-OMat) chose its cut and starting positions, from which r²SCAN relaxed it. A reconstruction may have been missed, and no other thickness was tried.", "The values leave out spin–orbit coupling."], "caution": "The crystal's structure or ground state is in some doubt; see the notes after the results.", "values": {"surface_energy_J_per_m2": 2.12, "work_function_eV": 3.49, "tensile_surface_stress_averaged_over_directions_N_per_m": 2.4, "outer_atoms_move_out_from_slab_middle_A": {"Hf": -0.17}}, "structure": {"cell": {"a": 6.606, "c": 5.278}, "sites": [["Hf", "8h", 0.1552, 0.6552, 0], ["Ge", "4a", 0, 0, 0.25]], "relaxed_in": "r²SCAN", "starting_structure": "a calculated one from the Materials Project", "slab": {"atoms": 24, "thickness_A": 16.5, "surface_cell": {"a": 5.37, "b": 5.37, "gamma": 76.0}}}, "ground_state": {"method": "r²SCAN", "program": "dft", "energy_above_hull_meV_per_atom": 0, "magnetic_order": "none"}, "notes_on_the_results": {"notes": ["The remaining notes are on the crystal's structure and ground state.", "Learned potentials relaxed some other structures of this formula and put them higher, and DFT didn't calculate them, so one may still be lower."]}, "run_times": {"this_property": ["The learned potential PET-OMat, first guess at the structure, which DFT may not use (6 atoms): 9 s on 4 vCPUs (AMD EPYC).", "The learned potential PET-OMat, screening and relaxations of candidate slabs, 4 runs (at most 112 atoms): from 23 s (1 face) to 2.3 min (13 faces) on 16 vCPUs, summing to 4.1 min.", "r²SCAN relaxation in a fixed cell, 3 runs (cell with vacuum): from 2.4 min (24 atoms, 49 k-points, 4 steps) to 7.5 min (30 atoms, 42 k-points, 5 steps) on 16 vCPUs, summing to 14 min.", "r²SCAN single point, 3 runs (cell with vacuum): from 56 s (18 atoms, 121 k-points) to 89 s (30 atoms, 99 k-points) on 16 vCPUs (AMD EPYC), summing to 3.7 min.", "r²SCAN single point, 3 runs (6 atoms): from 48 s (1,694 k-points) to 1.9 min (1,980 k-points) on 4 vCPUs (AMD EPYC), summing to 3.5 min.", "Together these used 6.1 vCPU-hours.", "These runs were for 3 cuts of its faces together."]}}